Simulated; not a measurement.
{"formula": "ZnMoTeO6", "space_group": "P2_12_12", "property": "point defect", "of": {"defect": "Te on Zn's site"}, "method": {"name": "r²SCAN+rVV10 supercell at one k-point, searched from several starting structures in PBEsol, corrected for its size, and set against HSE06's band edges", "program": "VASP 6.6.1, with our DFT code for the band edges and the permittivity, and pydefect 0.10.1 for the correction", "known_error": "This sort of defect wasn't checked systematically, but donors' levels deeper than 0.1 eV were 0.4 eV from measured ones on average, and anion vacancies' 0.6 eV; formation energies were 0.5 eV off for Schottky and Frenkel pairs, nearly all in halides, and a like calculation of neutral oxygen vacancies was 0.8 eV off."}, "notes": ["Charges from +4 to +2 were calculated, in a supercell of 72 atoms whose images lie 10.3 Å apart. There, at one mean-value k-point, away from Γ, VASP relaxed eleven defect structures with PBEsol, and then, with r²SCAN+rVV10, the best at each charge that the defect held. A relaxation stops, often at its first step in the second functional, once it is predicted to gain under 4 meV more in the first or 8 meV in the second, and that gain is counted. One that runs out of steps may have up to 50 meV left. The size correction (after Kumagai and Oba) uses a static permittivity of 7 to 23 by axis.", "Only the nearest neighbours are listed, so longer bonds may be left out. In such a compound of Mo, HSE06's gap may be too wide as well as too narrow, and the levels' depths err with it. The edges' error also passes into the formation energies of charged states, and of those with a shallow or localised carrier.", "The remaining notes are on the crystal's structure and ground state.", "In a wide-gap oxide of Ti, V, Nb, Ta, Mo or W, the gap in r²SCAN+rVV10 is typically 0 to 15% below the measured edge of absorption, by our tests."], "caution": "Some of these results are doubtful; see the notes after them.", "values": {"host_band_gap_eV": 4.13, "stable_charges": [2], "further_charges_may_be_stable": true, "transition_levels": [], "formation_energy_with_fermi_level_at_valence_band_top_eV": {"+2": -3.42}, "formation_energy_with_fermi_level_in_mid_gap_eV": 0.71, "growth_for_these_energies": {"favours_the_defect": "most", "chemical_potentials_from_elements_at_0_K_eV": {"Te": 0.0, "Zn": -2.07}, "in_equilibrium_with": ["the phases into which the crystal would decompose, in its place", "elemental Te", "solid TeO₂ from the Materials Project", "solid ZnMoO₄ from the Materials Project", "solid MoTe₂O₇ from the Materials Project"]}, "opposite_growth": {"chemical_potentials_from_elements_at_0_K_eV": {"Te": -1.16, "Zn": -2.48}, "in_equilibrium_with": ["the phases into which the crystal would decompose, in its place", "O₂ gas at 1000 K and 1 bar", "solid TeO₂ from the Materials Project", "solid Zn₂Te₃O₈ from the Materials Project"], "adds_to_formation_energy_eV": 0.75}}, "structure": {"cell": {"a": 5.019, "b": 5.241, "c": 8.812}, "sites": [["Zn", "2a", 0, 0, 0.0237], ["Mo", "2b", 0, 0.5, 0.6892], ["Te", "2b", 0, 0.5, 0.2478], ["O", "4c", 0.1523, 0.2845, 0.5721], ["O", "4c", 0.2238, 0.6745, 0.1072], ["O", "4c", 0.2367, 0.1772, 0.2068]], "relaxed_in": "r²SCAN+rVV10", "starting_structure": "a measured one from the Crystallography Open Database"}, "ground_state": {"method": "r²SCAN+rVV10", "program": "our DFT code", "energy_above_hull_meV_per_atom": 13, "magnetic_order": "none"}, "notes_on_the_results": {"notes": ["Aligned by the mean electrostatic potential, HSE06's valence-band top lies 0.55 eV below r²SCAN+rVV10's, and its conduction-band bottom 0.33 eV above r²SCAN+rVV10's, whose gap is 3.25 eV with the supercell's settings. These values leave out spin–orbit coupling, which narrows the ground state's gap by 0.03 eV. Unless it is said below, a deep level stays put while those edges move, so its depth changes by that edge's shift.", "It isn't known whether the defect can turn negative.", "At a charge of +4, it has 6 O at 1.93 to 1.99 Å, where Zn had 6 O at 2.02 to 2.21 Å. At a charge of +2, it has 6 O at 2.16 to 2.23 Å, where Zn had 6 O at 2.02 to 2.21 Å.", "These energies put the crystal 13 meV per atom above its competing phases of other formulas, which is within the functional's error, so it is taken as level with them, which narrows the chemical potentials' range or fixes them.", "The following capture's numbers are only for information, and aren't settled, since the energy of one of its two charges isn't. At a charge of +4 the defect can capture an electron from the conduction-band bottom, which frees 2.69 eV. The atoms then move, by 3.3 amu^½ Å in mass-weighted distance, and give 1.02 eV to phonons, so the emission peaks at 1.67 eV. Of that relaxation, 0.10 eV is the correction for the cell's size, mostly for the ions' polarisation beyond it. The motion and its forces are only those within the cell. By the forces that set off that motion, the phonons' mean energy is 63 meV, and so the Huang–Rhys factor is 16. That makes the band 0.60 eV wide at half its height in the cold, and 0.65 eV at 300 K. The two states' parabolas cross 0.68 eV up, which is the classical barrier to capture without light. Any error in HSE06's gap passes into these energies. This capture is at the level (+4/+3), 1.44 eV above the valence-band top and 2.69 eV below the conduction-band bottom. That isn't among the levels above, since the state at a charge of +3 misses being stable by 0.31 eV where it comes nearest. In that state, with one unpaired electron and 77% of the atoms' spin on four O and one Te, it has 6 O at 2.08 Å, where Zn had 6 O at 2.02 to 2.21 Å.", "These further numbers aren't settled. With a calculated band mass of 2 free-electron masses, a hydrogen-like model would bind the electron at a charge of +1 by roughly 0.52 eV, though it doesn't hold for so tight an orbit.", "At a charge of +4, but for the move of the valence-band top to HSE06's, holes are bound hardly more deeply than in the perfect crystal, if at all, and may lie on the host. So that charge isn't counted. Whether a charge more positive than +2 is stable isn't known, since that turns on an energy that this method can't give. Whether a charge more negative than +2 is stable isn't known, since that turns on an energy that this method can't give.", "These numbers aren't settled, and are only for information. With the Fermi level at the valence-band top, the formation energy came out at −5.70 eV at a charge of +4, −4.25 eV at +3, 0.46 eV or less at +1 and 4.46 eV or less at 0. A bound isn't a run's energy, but that of the next charge with a weakly bound carrier added. Counted from the valence-band top, the runs put the level (+4/+2) at 1.14 eV.", "O₂ is taken as no richer than at 1000 K and 1 bar, and all else is at 0 K. With the Fermi level less than 1.71 eV above the valence-band top its energy is below zero, so it would form until it had pushed the Fermi level back."]}, "run_times": {"this_property": ["Our DFT code, r²SCAN single point, 2 runs (18 atoms): 11 s (48 k-points) and 30 s (150 k-points) on 4 vCPUs (Intel Xeon 6975P-C).", "Our DFT code, r²SCAN single point with band energies (18 atoms, 48 k-points, bands at 71 k-points): 10 s on 16 vCPUs (AMD EPYC).", "Our DFT code, r²SCAN single point with band energies, 3 runs (18 atoms): from 12 s (48 k-points, bands at 17 k-points) to 40 s (48 k-points, bands at 46 k-points) on 4 vCPUs (Intel Xeon), summing to 71 s.", "Our DFT code, HSE06 single point with band energies (18 atoms, 24 k-points, bands at 7 k-points): 1.7 min on 16 vCPUs (AMD EPYC).", "Our DFT code, r²SCAN DFPT Γ-point phonons, permittivity and Born charges with their ground state (18 atoms, 48 k-points, further k-points of its own for the field's response): 4.5 min on 4 vCPUs (Intel Xeon Platinum 8488C).", "pydefect, finite-size charge corrections, 16 runs: 2 to 3 s each on 4 vCPUs, summing to 34 s.", "Its runs, timed or not, include those on the perfect crystal, and any on an element, but not those behind its hull of competing phases."]}}